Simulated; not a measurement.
{"formula": "Hf2TiC3", "space_group": "Pnma", "property": "relaxed structure and formation energy", "method": {"name": "r²SCAN", "program": "dft", "known_error": "On alloys and other crystals with few anions or none in our tests, it missed measured formation enthalpies by 0.05 eV per atom and volumes by 1.5% on average. Its competing phases and elements may have used any of our builds. Put on one zero, their energies agreed within 0.13 meV per atom in nine of ten, but about one magnetic run in fifty ended in another state."}, "notes": ["A learned potential took the relaxation's first steps, and DFT finished it. No distortion of lower symmetry was looked for, except any that an order of spins or orbitals brings, so the crystal may be unstable against one.", "The values with spin–orbit coupling rest on a further run, with no atom moved. All the others leave it out.", "The hull is built from a list of measured and predicted phases of these elements, in the same method. Most of those were relaxed by a learned potential and then loosely by DFT, which in a few left the potential's cell as it was.", "In our tests the cohesive energies of 22 transition metals missed by 0.4 eV per atom on average, and a compound carries its elements' errors in proportion.", "The states at the Fermi level are averaged over about 0.1 eV.", "A label such as Hf1 counts that element's sites, in the structure's order.", "The formation energy is relative to hcp Hf, ω-Ti (lower in r²SCAN than its usual form) and graphite.", "Our list of phases has no other structure of this formula, so none was compared."], "structure": {"cell": {"a": 6.429, "b": 4.558, "c": 9.643}, "sites": [["Hf", "4c", 0.1248, 0.25, 0.2499], ["Hf", "4c", 0.1273, 0.25, 0.5836], ["Ti", "4c", 0.1223, 0.25, 0.9182], ["C", "4c", 0.37, 0.25, 0.0808], ["C", "4c", 0.3761, 0.25, 0.7499], ["C", "4c", 0.3809, 0.25, 0.4198]], "relaxed_in": "r²SCAN", "before_relaxation": {"source": "a calculated one from the Alexandria database", "space_group": "Pnma", "cell": {"a": 6.439, "b": 4.563, "c": 9.683}, "sites": [["Hf", "4c", 0.1248, 0.25, 0.2502], ["Hf", "4c", 0.1275, 0.25, 0.5834], ["Ti", "4c", 0.1222, 0.25, 0.918], ["C", "4c", 0.3702, 0.25, 0.0808], ["C", "4c", 0.3763, 0.25, 0.7498], ["C", "4c", 0.3808, 0.25, 0.4197]]}}, "values": {"formation_energy_eV_per_atom": -0.999, "energy_above_hull_meV_per_atom": 51, "cohesive_energy_eV_per_atom": 7.71, "band_gap_eV": 0.0, "states_at_fermi_level_per_eV_per_atom": 0.12, "unenhanced_sommerfeld_coefficient_mJ_per_K2_per_mol_of_atoms": 0.28, "density_g_per_cm3": 10.36, "volume_Å3_per_atom": 11.77, "magnetic_order": "none", "formation_energy_with_spin_orbit_eV_per_atom": -1.001, "band_gap_with_spin_orbit_eV": 0.0, "states_at_fermi_level_with_spin_orbit_per_eV_per_atom": 0.12, "dimensions_of_bonding": 3, "is_polar": false, "nearest_neighbours_Å": {"Ti–C": 2.2, "Hf–C": 2.26}, "neighbours": {"Hf1": "6 C at 2.27 to 2.32 Å, 5 Ti (1 at 3.20, 2 at 3.22 and 2 at 3.24 Å) and 7 Hf (4 at 3.21 and 3 at 3.22 Å) [HfC₆ octahedron]", "Hf2": "6 C at 2.26 to 2.29 Å, 5 Ti at 3.18 to 3.25 Å and 7 Hf (2 at 3.21, 3 at 3.22 and 2 at 3.24 Å) [HfC₆ octahedron]", "Ti": "6 C at 2.20 to 2.30 Å, 10 Hf at 3.18 to 3.25 Å and 2 Ti at 3.19 Å [TiC₆ octahedron]", "C1": "1 Ti at 2.24 Å and 5 Hf at 2.27 to 2.31 Å", "C2": "4 Hf (1 at 2.26 and 3 at 2.28 Å) and 2 Ti at 2.27 and 2.30 Å", "C3": "3 Ti (1 at 2.20 and 2 at 2.28 Å) and 3 Hf (2 at 2.27 and 1 at 2.32 Å)"}, "lowest_mixture_of_other_formulas": [{"formula": "HfC", "space_group": "Fm-3m", "share_of_atoms": 0.667, "formation_energy_eV_per_atom": -1.086, "structure_is_from": "the Materials Project"}, {"formula": "TiC", "space_group": "Fm-3m", "share_of_atoms": 0.333, "formation_energy_eV_per_atom": -0.98, "structure_is_from": "the Materials Project"}], "energy_above_that_mixture_meV_per_atom": 51}, "notes_on_the_results": {"notes": ["Through its 6 C, Hf1 shares edges with 7 Hf and 5 Ti, and corners with 4 Hf (Hf–C–Hf 178 to 180°) and 2 Ti. Through its 6 C, Hf2 shares edges with 7 Hf and 5 Ti, and corners with 6 Hf (Hf–C–Hf 178 to 180°). Through its 6 C, Ti shares edges with 10 Hf and 2 Ti, and corners with 2 Hf and 4 Ti (Ti–C–Ti 179°).", "No lower state came from starting with parallel spins."]}, "run_times": {"relaxation_and_ground_state": ["The learned potential PET-MAD, first guess at the structure, which DFT may not use (24 atoms): 19 s on 4 vCPUs (AMD EPYC).", "r²SCAN single point, 2 runs (24 atoms): 24 s (120 k-points, light settings) and 30 s (36 k-points, spin-polarised) on 4 vCPUs (Intel Xeon).", "r²SCAN single point, 3 runs (24 atoms): from 19 s (120 k-points, spin-polarised, light settings) to 36 s (320 k-points) on 16 vCPUs (Intel Xeon), summing to 74 s.", "r²SCAN relaxation, 2 runs (24 atoms): 21 s (140 k-points, 5 steps) and 43 s (320 k-points, 4 steps) on 16 vCPUs (Intel Xeon).", "r²SCAN single point with band energies (24 atoms, 168 k-points, bands at 162 k-points): 51 s on 16 vCPUs (Intel Xeon).", "r²SCAN single point with density of states (24 atoms, 105 k-points, 840-point k-mesh for the density of states): 57 s on 16 vCPUs (Intel Xeon).", "r²SCAN+SOC single point with density of states (24 atoms, 105 k-points, 840-point k-mesh for the density of states): 3.1 min on 16 vCPUs (Intel Xeon).", "Together these used 2.0 vCPU-hours."]}}